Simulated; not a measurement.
{"formula": "TlBr", "space_group": "Pm-3m", "property": "relaxed structure and ground state", "method": {"name": "PBE", "program": "dft", "in_general": "The crystal is relaxed with density functional theory in a plane-wave PAW code, using PBE, a GGA functional, with spin. DFT starts from a learned potential's guess (PET-MAD or PET-OMat) where that lies near the starting structure, and from the starting structure too where the guess goes far. A few collinear magnetic orders are tried wherever a moment survives, and the relaxation keeps the starting symmetry unless such an order lowers it. All this is at 0 K, for perfectly ordered crystals, without zero-point energy, spin–orbit coupling, a Hubbard U or long-range dispersion forces.", "caveats": ["Spin–orbit coupling, which is left out, may narrow this gap. In our tests on 202 insulators with thallium, pooled over methods from PBE and r²SCAN to hybrids and G₀W₀, it took 0.15 eV off the gap in the median, and up to 1.0."]}, "values": {"volume_Å3_per_atom": 33.28, "density_g_per_cm3": 7.09, "formation_energy_eV_per_atom": -0.836, "band_gap_eV": 1.99, "least_direct_gap_eV": 1.99, "magnetic_order": "none"}, "structure": {"cell": {"a": 4.053}, "sites": [["Tl", "1a", 0, 0, 0], ["Br", "1b", 0.5, 0.5, 0.5]], "relaxed_in": "PBE", "starting_structure": "a measured one from the Crystallography Open Database", "before_relaxation": {"space_group": "Pm-3m", "cell": {"a": 3.98}, "sites": [["Tl", "1a", 0, 0, 0], ["Br", "1b", 0.5, 0.5, 0.5]]}}, "measured": ["Measured at an unlisted temperature: a = 3.980 Å (Wyckoff, Crystal Structures, volume 1, 1963; COD 9008825). The relaxed volume is 5.6% larger."], "notes_on_the_results": {"notes": ["Relaxed TlBr: space group Pm-3m, 2 atoms in the primitive cell, 33.28 Å³ per atom, 7.09 g/cm³", "Neighbours: Tl has 8 Br at 3.51 Å [TlBr₈ cube]. Br has 8 Tl at 3.51 Å.", "Formation energy: −0.836 eV per atom, from hcp Tl (space group P6_3/mmc) and solid Br₂ (space group Cmce).", "Magnetism: no moments survive from a start with parallel spins.", "Band gap (PBE): 1.99 eV, direct, at X. Spin–orbit coupling, which is left out, may narrow this gap. In our tests on 202 insulators with thallium, pooled over methods from PBE and r²SCAN to hybrids and G₀W₀, it took 0.15 eV off the gap in the median, and up to 1.0."]}, "run_times": {"this_calculation": ["PBE single point (2 atoms, 128 k-points, spin-polarised): 1 s on 4 vCPUs (Intel Xeon).", "PBE relaxation, 2 runs (2 atoms): 2 s (128 k-points, 5 steps) and 2 s (9×9×9 k-mesh, 4 steps) on 4 vCPUs (Intel Xeon).", "PBE single point with band energies, 2 runs (2 atoms, 128 k-points): 1 s (bands at 49 k-points) and 1 s (bands at 10 k-points) on 4 vCPUs (Intel Xeon).", "Together these used 28 vCPU-seconds."]}}